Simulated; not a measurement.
{"formula": "Zr6BCl14", "space_group": "Cmce", "property": "electric field gradients and quadrupole couplings", "method": {"name": "r²SCAN", "program": "dft", "known_error": "In our tests on 74 crystals, none a known magnet or with a U, 83 quadrupole couplings lay typically 10% from the measured ones, but small ones can be far off, and in four salts with nearly degenerate d orbitals Fe's Mössbauer splittings were mostly 1.6 to 3 times too large."}, "notes": ["The gradients are for atoms at rest. Vzz is the tensor's principal value of largest size. A coupling is the size of eQVzz/h, for the isotope's tabulated quadrupole moment Q (Stone, IAEA, INDC(NDS)-0833, 2021). A site's number counts its element's sites in the structure's order.", "The gradients are those of the magnetic state, whose order, uneven filling of the orbitals or slight distortion can give a site a gradient or an asymmetry that the structure's symmetry forbids. Where it makes a site's atoms differ, the largest is given. An NQR line leaves out the hyperfine field of that order, which would split it.", "The remaining notes are on the crystal's structure and ground state.", "r²SCAN can choose the wrong magnetic order, or give one to a crystal that really has none."], "caution": "Some of these results are doubtful; see the notes after them.", "structure": {"cell": {"a": 14.332, "b": 12.751, "c": 11.624}, "sites": [["Zr", "8f", 0, 0.1504, 0.1096], ["Zr", "16g", 0.1187, 0.0707, 0.8834], ["B", "4a", 0, 0, 0], ["Cl", "8d", 0.2519, 0, 0], ["Cl", "8e", 0.25, 0.3481, 0.25], ["Cl", "8f", 0, 0.1592, 0.7405], ["Cl", "16g", 0.1223, 0.0866, 0.2497], ["Cl", "16g", 0.1233, 0.2433, 0.992]], "relaxed_in": "r²SCAN", "starting_structure": "a measured one from the Crystallography Open Database"}, "values": {"sites": {"Zr1": {"Vzz_1e21_V_per_m2": 1.64, "asymmetry": 0.27, "isotope": "91Zr", "quadrupole_coupling_size_MHz": 7.0, "highest_NQR_line_MHz": 2.07}, "Zr2": {"Vzz_1e21_V_per_m2": -8.89, "asymmetry": 0.26, "isotope": "91Zr", "quadrupole_coupling_size_MHz": 37.8, "highest_NQR_line_MHz": 11.2}, "B": {"Vzz_1e21_V_per_m2": -0.186, "asymmetry": 0.06, "isotope": "11B", "quadrupole_coupling_size_MHz": 0.183, "highest_NQR_line_MHz": 0.091}, "Cl1": {"Vzz_1e21_V_per_m2": -5.07, "asymmetry": 0.16, "Vzz_axis": "at 90° to its shortest bond (to Zr)", "isotope": "35Cl", "quadrupole_coupling_size_MHz": 10.0, "highest_NQR_line_MHz": 5.03}, "Cl2": {"Vzz_1e21_V_per_m2": 9.96, "asymmetry": 0.39, "Vzz_axis": "at 23° to its shortest bond (to Zr)", "isotope": "35Cl", "quadrupole_coupling_size_MHz": 19.7, "highest_NQR_line_MHz": 10.1}, "Cl3": {"Vzz_1e21_V_per_m2": -7.32, "asymmetry": 1.0, "isotope": "35Cl", "quadrupole_coupling_size_MHz": 14.5, "highest_NQR_line_MHz": 8.34}, "Cl4": {"Vzz_1e21_V_per_m2": -5.43, "asymmetry": 0.07, "Vzz_axis": "at 89° to its shortest bond (to Zr)", "isotope": "35Cl", "quadrupole_coupling_size_MHz": 10.7, "highest_NQR_line_MHz": 5.37}, "Cl5": {"Vzz_1e21_V_per_m2": -5.49, "asymmetry": 0.05, "Vzz_axis": "at 89° to its shortest bond (to Zr)", "isotope": "35Cl", "quadrupole_coupling_size_MHz": 10.8, "highest_NQR_line_MHz": 5.42}}}, "ground_state": {"method": "r²SCAN", "program": "dft", "energy_above_hull_meV_per_atom": 0, "magnetic_order": "ferromagnetic", "kind_of_order_is_decided_in_this_method": false}, "notes_on_the_results": {"notes": ["By Löwdin's projections, Cl2's p orbital along the axis of Vzz holds 1.72 electrons, and the two across it 1.89 each on average; Cl3's p orbital along the axis of Vzz holds 1.89 electrons, and the two across it 1.77 each on average; Cl5's p orbital along the axis of Vzz holds 1.86 electrons, and the two across it 1.76 each on average. These counts move charge from anions to cations, so they compare only between sites with like neighbours, and to about 0.03 electron. In our tests an imbalance of under 0.2 electron followed the gradient poorly.", "Where the asymmetry is near 1, Vzz's sign and axis say little.", "The remaining notes are on the crystal's structure and ground state.", "In r²SCAN, a gap as narrow as this crystal's is often half the real one, or less."]}, "run_times": {"this_property": ["r²SCAN single point with electric field gradients (42 atoms, 36 k-points, spin-polarised): 79 s on 16 vCPUs (AMD EPYC).", "r²SCAN single point (42 atoms, 36 k-points, spin-polarised): 93 s on 16 vCPUs (AMD EPYC).", "Together these used 46 vCPU-minutes."]}}